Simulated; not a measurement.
{"step": "Ni(iPr-dad)* → Ni* + iPr-dad*", "abbreviations": {"iPr-dad": "1,4-diisopropyl-1,4-diazabutadiene, C8H16N2"}, "face": "NiAl(110)", "about": "Part of a network of reactions for the thermal atomic layer deposition of NiAl on itself. The slab was cut from the crystal at rev-vdW-DF2's lattice (a = 2.881 Å), and is 6.2 Å thick, with its lowest 50% of atoms held and Al and Ni outermost. In rev-vdW-DF2 it had the lowest surface energy of 8 endings of 5 low-index faces that aren't polar, each in its smallest cell, at chemical potentials midway between those of the film's equilibria with its two neighbouring solids. In rev-vdW-DF2's tests of this slab with Cl, CO and an adatom, a finer k-mesh than the energies' moved an energy of adsorption by up to 0.02 eV (1.2%), a wider cell (where the site was the same) by 0.01 eV (1.1%), and more held layers by 0.04 eV (2.9%), where the percentages are of those energies' mean size.", "method": "Plane-wave PAW DFT in our DFT code. rev-vdW-DF2 made the structures and vibrations, from starts that learned potentials proposed, and r²SCAN+rVV10, optB88-vdW and RPBE are single points on those structures. optB88-vdW is close kin to rev-vdW-DF2, so their agreement shows little, and RPBE has no dispersion, so it binds large fragments too weakly. A star marks what is adsorbed. Each fragment is alone in its cell on a clean face, where a film that grows is crowded and rough. Energies are electronic, with no zero-point energy unless they say so. The slab is Al56Ni56, with its lowest 56 atoms held, in a cell of 1.64 nm² by 25 Å, with a dipole correction. Its k-mesh is 2×2 shifted for structures and 3×3 for energies, which are extrapolated from a Gaussian smearing of 0.2 eV. Each energy had a search for lower electronic states. rev-vdW-DF2's also tested for a magnet, and the other methods have spin only where it found one. Wavenumbers are with the slab held still, so by the reduced mass the stretch of a bond to one of its atoms is too low, by up to about half where that atom is much the lighter. Reactants and products are each at their lowest found, and apart, from runs that aren't among those timed here. Atoms count as bonded within 1.22 times the sum of their covalent radii plus 0.1 Å, and hollows of different stacking aren't told apart.", "search": "The learned potential PET-MAD began 32 scans, and refined the lowest. Another learned potential climbed from 32 copies of the lowest tops. DFT tried 2 of the lowest paths, and a lower one may exist. Moves between sites and conformers are taken to be faster than the step. One calculator jumped between all these structures, which is the likely cause of any warning on its trajectory's energy.", "known_errors": ["Against 15 barriers of small molecules on Ru, Rh, Ir and NiAl, derived from measurements (three are those of functionals that match molecular beams, one of them RPBE), the mean absolute error was 0.41 eV (46% of the mean size) in rev-vdW-DF2, 0.50 (55%) in r²SCAN+rVV10, 0.35 (39%) in optB88-vdW and 0.16 (18%) in RPBE. On average rev-vdW-DF2 put the 7 from the gas 0.56 eV (77%) too low, the 5 splittings on the surface 0.29 eV (31%) too low and the 3 recombinations 0.28 eV (22%) too high. In rev-vdW-DF2, 29 differences between them of over 0.2 eV (0.87 on average) were 58% off, and 86% had the right sign. So rev-vdW-DF2 missed our pass mark (0.2 eV and 25%, with differences under 50% off and 85% right in sign). RPBE met it. Trends between faces are barely tested. No measured case had a halogen, a precursor or a large ligand, or was on Mo or a silicide.", "In all 26 whole reactions that were checked against tabulated enthalpies (of metal halides, carbonyls and RuO₄), all four methods put the way from the gaseous precursor to the film too far uphill, by a mean 1.6 to 1.9 eV a molecule (47% to 57% of the mean size). Their spread doesn't show this error, and how it's shared among the steps is unknown.", "A random 162 steps were searched again on PET-MAD alone, about three times as hard and from another seed. In rev-vdW-DF2 its top was over 0.1 eV lower (about 14% of a typical barrier) in 24, and that much higher in 11. Only 10 of the lower ones were converged saddles that lead to the products, and those were at most 0.5 eV lower.", "As a test of the program alone, VASP made r²SCAN+rVV10 single points on the same structures for 1099 steps of smaller fragments without spin. Its barriers differed from our DFT code's by a mean 0.004 eV (0.6% of their mean size), and by at most 0.03."], "outcome": "On the lowest proposed path DFT couldn't converge this step's saddle, so the barrier is only an estimate, which may be too high or too low. The top is no stationary point: DFT relaxed it with its reacting coordinates held where PET-MAD's path was highest, and with springs on any other bond within the adsorbate that was about to part. ", "reaction_energy_eV": {"rev-vdW-DF2": 0.25, "r²SCAN+rVV10": 0.28, "optB88-vdW": 0.27, "RPBE": 0.96, "range": "0.71 eV, 161% of their mean size (0.03 eV without RPBE)", "signs": "agree"}, "in_rev-vdW-DF2": {"apart": {"Ni(iPr-dad)*": "Ni to 2 Al and 2 Ni", "Ni*": "Ni to 2 Al and 2 Ni", "iPr-dad*": "N to 1 Al and 1 Ni; C to 1 Ni; N to 1 Al"}, "at_the_top": {"bonds_to_the_slab_Å": {"Ni1–Ni(s)": [2.28, 2.4], "Ni1–Al(s)": [2.41, 2.43], "N12–Al(s)": [1.96], "C13–Ni(s)": [2.26], "C15–Ni(s)": [2.09], "N17–Al(s)": [1.91], "N17–Ni(s)": [2.13]}, "own_bonds_Å": {"C2–C6": 1.53, "C6–C8": 1.53, "C6–N12": 1.5, "N12–C13": 1.39, "C13–C15": 1.41, "C15–N17": 1.43, "N17–C18": 1.5, "C18–C20": 1.52, "C18–C24": 1.52}, "bader_charge_e": -1.88, "bader_charges_e": {"Ni1": -0.48, "C2": 0.02, "C6": 0.31, "C8": 0.0, "N12": -1.29, "C13": 0.31, "C15": 0.21, "N17": -1.3, "C18": 0.32, "C20": 0.02, "C24": 0.01}, "work_function_eV": {"clean": 4.87, "with_it": 4.06}, "d_band_centre_of_the_bonded_atoms_when_clean_eV": -1.54, "largest_move_of_a_slab_atom_Å": 0.28, "structure_Å": "Ni1 0.00 0.00 1.43; C2 0.45 -1.50 4.20; H3 -0.37 -1.76 4.89; H4 0.34 -0.43 3.94; H5 1.40 -1.62 4.74; C6 0.40 -2.38 2.95; H7 -0.58 -2.22 2.46; C8 0.48 -3.86 3.34; H9 0.56 -4.51 2.45; H10 -0.45 -4.14 3.86; H11 1.32 -4.08 4.02; N12 1.41 -1.92 1.95; C13 2.68 -2.48 2.06; H14 2.71 -3.46 2.56; C15 3.97 -1.98 1.81; H16 4.75 -2.58 2.30; N17 4.35 -0.64 1.48; C18 4.77 0.18 2.66; H19 5.05 1.17 2.22; C20 3.61 0.41 3.61; H21 3.31 -0.53 4.09; H22 3.90 1.11 4.41; H23 2.74 0.83 3.08; C24 6.00 -0.37 3.37; H25 6.83 -0.51 2.66; H26 6.32 0.33 4.15; H27 5.79 -1.34 3.86; Al(s) -1.29 1.54 0.10; Al(s) 0.98 -1.75 0.05; Ni(s) -1.46 -1.02 -0.17; Ni(s) 1.20 0.94 -0.27; Ni(s) 3.44 -2.80 -0.05; Al(s) 3.39 0.09 0.00; Ni(s) 5.77 -0.88 -0.10"}}, "notes": ["Whatever has over nine atoms other than H is in a wider cell than the rest. Each energy is taken against its own cell's clean slab."], "run_times": ["a search for a fragment's poses with the learned potential PET-MAD (139 atoms): 1,928 s on 16 vCPUs (AMD EPYC).", "a search for a step's saddles with the learned potential PET-MAD (139 atoms): 4,165 s on 16 vCPUs (AMD EPYC).", "rev-vdW-DF2 search for a saddle and its ends in our DFT code, with the learned potential PET-MAD choosing the steps (139 atoms): 7,359 s on 16 vCPUs (AMD EPYC).", "rev-vdW-DF2 relaxation of a slab in our DFT code (112 atoms): 39 s on 16 vCPUs (AMD EPYC).", "rev-vdW-DF2 single point on a slab in our DFT code, with a search for lower electronic states, 3 runs (112 to 139 atoms): 30 to 498 s each on 16 vCPUs (AMD EPYC).", "r²SCAN+rVV10 single point on a slab in our DFT code, with a search for lower electronic states, 2 runs (112 to 139 atoms): 181 to 258 s each on 16 vCPUs (AMD EPYC).", "optB88-vdW single point on a slab in our DFT code, with a search for lower electronic states, 2 runs (112 to 139 atoms): 49 to 174 s each on 16 vCPUs (AMD EPYC, Intel Xeon).", "RPBE single point on a slab in our DFT code, with a search for lower electronic states, 2 runs (112 to 139 atoms): 39 to 103 s each on 16 vCPUs (AMD EPYC).", "searches for saddles and their ends with a learned potential, and not DFT (139 atoms): 25 s on one shared H100.", "rev-vdW-DF2 force constants of an adsorbate by finite differences in our DFT code, 5 runs (139 atoms): 941 to 1,624 s each on 16 vCPUs (AMD EPYC)."]}